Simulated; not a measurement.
{"formula": "BaCu2GeSe4", "space_group": "I222", "property": "electric field gradients and quadrupole couplings", "method": {"name": "r²SCAN+rVV10", "program": "dft", "known_error": "In our tests on 74 crystals, 83 quadrupole couplings of various elements lay typically 10% from the measured ones, and within 25% four times in five, though small ones can be far off."}, "notes": ["The gradients are for atoms at rest. Vzz is the tensor's principal value of largest size. A coupling is the size of eQVzz/h, for the isotope's tabulated quadrupole moment Q (Stone, IAEA, INDC(NDS)-0833, 2021).", "The remaining notes are on the crystal's structure and ground state.", "r²SCAN+rVV10 puts Cu's and Ag's filled d levels too high, so such a compound's gap is typically 0.6 to 1.1 eV too narrow, and can close."], "caution": "The crystal's structure or ground state is in some doubt; see the notes after the results.", "structure": {"cell": {"a": 6.514, "b": 7.543, "c": 8.254}, "sites": [["Ba", "2a", 0, 0, 0], ["Cu", "4j", 0, 0.5, 0.1586], ["Ge", "2c", 0, 0, 0.5], ["Se", "8k", 0.2133, 0.1788, 0.6665]], "relaxed_in": "r²SCAN+rVV10", "starting_structure": "a calculated one from the Alexandria database"}, "values": {"sites": {"Ba": {"Vzz_1e21_V_per_m2": 4.47, "asymmetry": 0.42, "isotope": "137Ba", "quadrupole_coupling_size_MHz": 25.5, "highest_NQR_line_MHz": 13.1}, "Cu": {"Vzz_1e21_V_per_m2": -7.99, "asymmetry": 0.05, "Vzz_axis": "towards a neighbouring Se", "isotope": "63Cu", "quadrupole_coupling_size_MHz": 42.5, "highest_NQR_line_MHz": 21.3}, "Ge": {"Vzz_1e21_V_per_m2": 0.27, "asymmetry": 0.49, "isotope": "73Ge", "quadrupole_coupling_size_MHz": 1.26, "highest_NQR_line_MHz": 0.206}, "Se": {"Vzz_1e21_V_per_m2": 29.5, "asymmetry": 0.53}}}, "ground_state": {"method": "r²SCAN+rVV10", "program": "dft", "energy_above_hull_meV_per_atom": 51, "magnetic_order": "none"}, "notes_on_the_results": {"notes": ["Among the atoms of Cu, Vzz lies along 2 different directions.", "By Löwdin's projections, Cu's d orbitals hold 9.81 electrons, and dxy + dx²−y² − (dxz + dyz)/2 − dz² is +0.11, with z along the axis of Vzz. These counts move charge from anions to cations, so they compare only between sites with like neighbours, and to about 0.03 electron. A positive imbalance makes Vzz more positive, but uneven p orbitals, which aren't counted, often outweigh it.", "The remaining notes are on the crystal's structure and ground state.", "Another structure of this formula, one from the Materials Project in space group P3_121, lies 40 meV per atom below the crystal."]}, "run_times": {"this_property": ["r²SCAN+rVV10 single point with electric field gradients (8 atoms, 6×6×6 k-mesh): 33 s on 4 vCPUs (AMD EPYC).", "r²SCAN+rVV10 single point (8 atoms, 6×6×6 k-mesh): 44 s on 4 vCPUs (AMD EPYC).", "Together these used 5.1 vCPU-minutes."]}}